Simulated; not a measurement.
{"formula": "HfO2", "space_group": "Pnma", "property": "point defect", "of": {"defect": "Eu on Hf's site"}, "method": {"name": "HSE06 supercell at one k-point, with the atoms held where r²SCAN left them after a search in PBEsol, and corrected for its size", "program": "VASP 6.6.1, with our DFT code for the band gap and the permittivities, and pydefect 0.10.1 for the correction", "known_error": "Levels of a 4f shell weren't checked against measurement, but in r²SCAN Eu's lay 1.1 and 2.9 eV nearer the valence band, in two crystals, than an empirical model of spectra puts them."}, "notes": ["Charges from +1 to −3 were calculated, in a supercell of 96 atoms whose images lie 10.8 Å apart. There, at one mean-value k-point, away from Γ, VASP relaxed 17 defect structures with PBEsol, and then, with r²SCAN, the best at each charge that the defect held. A relaxation stops, often at its first step in the second functional, once it is predicted to gain under 4 meV more in the first or 8 meV in the second, and that gain is counted. One that runs out of steps may have up to 50 meV left. The size correction (after Kumagai and Oba) uses a static permittivity of 25 to 27 by axis.", "Each charge's spin was set by Hund's rule.", "The remaining notes are on the crystal's structure and ground state.", "The gap in r²SCAN is typically 20 to 30% too narrow, by our tests."], "caution": "Some of these results are doubtful; see the notes after them.", "values": {"stable_charges": null, "transition_levels": null}, "structure": {"cell": {"a": 5.541, "b": 3.317, "c": 6.468}, "sites": [["Hf", "4c", 0.2479, 0.25, 0.109], ["O", "4c", 0.3602, 0.25, 0.4244], ["O", "4c", 0.4775, 0.25, 0.8404]], "relaxed_in": "r²SCAN", "starting_structure": "a calculated one from the Materials Project"}, "ground_state": {"method": "r²SCAN", "program": "our DFT code", "energy_above_hull_meV_per_atom": 116, "magnetic_order": "none"}, "notes_on_the_results": {"notes": ["VASP then ran HSE06 on four of the defect's structures and on the perfect cell, with the atoms held. Those are the states that were stable in r²SCAN or might become so, with any other spin that lay lowest in PBEsol but that neither of the two could hold, and the hybrid hasn't tested any other charge. The valence-band top is the perfect cell's highest level, moved by r²SCAN's step from its k-point to the true top, and the gap of 5.0 eV is HSE06's by our DFT code. These values leave out spin–orbit coupling, which narrows the ground state's gap by 0.05 eV.", "Its levels in HSE06 aren't settled, since not every run finished soundly.", "Counting from the valence-band top, the study from r²SCAN's energies, in the same gap, has (0/−1) at 0.94 eV; (−1/−2) at 3.89 eV.", "These further numbers aren't settled. By HSE06's own states, at −2 and −3, the charge is −2 throughout the gap.", "The remaining notes are on the crystal's structure and ground state.", "The crystal lies 116 meV per atom above another structure of this formula, a measured one (COD 1528988) in space group P2_1/c."]}, "run_times": {"this_property": ["Our DFT code, r²SCAN single point (12 atoms, 72 k-points): 4 s on 4 vCPUs (Intel Xeon 6975P-C).", "Our DFT code, HSE06 single point (12 atoms, 54 k-points): 21 s on 16 vCPUs (AMD EPYC).", "Our DFT code, r²SCAN single point with band energies (12 atoms, 250 k-points, bands at 4 k-points): 8 s on 4 vCPUs (AMD EPYC 9R45).", "Our DFT code, r²SCAN DFPT Γ-point phonons, permittivity and Born charges with their ground state (12 atoms, 72 k-points, further k-points of its own for the field's response): 21 s on 16 vCPUs (AMD EPYC).", "pydefect, finite-size charge corrections, 20 runs: 1 to 3 s each on 4 vCPUs, summing to 42 s.", "Its runs, timed or not, include those on the perfect crystal, and the semilocal search for the defect's structures."]}}